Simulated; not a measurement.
{"formula": "CaLa2P", "space_group": "R-3m", "property": "orbital make-up of the electronic states", "method": {"name": "r²SCAN+rVV10, with Löwdin's projections of the states", "program": "our DFT code", "known_error": "In our tests on 61 crystals, our DFT code and VASP agreed within 0.05 eV on a centre and 1 point on a share nine times in ten, but another choice of orbitals often changes a share by 10 to 60% of itself, and typically moves a centre by 0.1 eV, or by 0.3 for an early metal's d and 0.7 for a metal's p."}, "notes": ["Our DFT code projects the states on free atoms' orbitals, made orthogonal by Löwdin's method, and our own script averages over energy, so counts and shares are approximate.", "A shell's centre is the mean energy of the middle 80% of its filled states, over all its element's atoms, and its marks are the means around their 10% and 90% points. Its count includes its share of the bonds, so a formally empty shell has one too.", "Energies are from the Fermi level, and states are counted down to −12 eV, or −17 for La 5d and P 3p. A shell may have gaps between its marks, so its centre is a mean and needn't be a level. Weight in a distant band can pull a mark far out, and the centre too.", "Densities of states are of both spins, and are converged to about 5%, except beside narrow peaks and in dips. Those at the Fermi level are averaged over about 0.1 eV, so beside a steep edge they take in its tail.", "The rest of the states lies in shells that aren't named, such as most elements' outer s, or in no orbital, as between the atoms. Most metals' empty p shells aren't projected on, so their neighbours' counts and shares take in part of that weight.", "The empty d shell of Ca is projected on for the shares, and not for the counts.", "The d shells of Ca and La are wide enough to take in part of the neighbours' states, so their weight in the filled states and at the Fermi level can be too high.", "The f shell of La is empty in the free atom, so its count is mixed in from other states, and its weight in the filled states and at the Fermi level depends much on the projection."], "caution": "The crystal's structure or ground state is in some doubt; see the notes after the results.", "structure": {"cell": {"a": 4.126, "c": 29.518}, "sites": [["Ca", "3a", 0, 0, 0], ["La", "6c", 0, 0, 0.2236], ["P", "3b", 0, 0, 0.5]], "relaxed_in": "r²SCAN+rVV10", "starting_structure": "a calculated one from the Alexandria database"}, "values": {"filled_shells": {"La 5d": {"electrons_per_atom": 2.3, "centre_eV": -1.64, "lower_mark_eV": null, "upper_mark_eV": -0.3}, "La 4f": {"electrons_per_atom": 0.1, "centre_eV": -1.78, "lower_mark_eV": -4.8, "upper_mark_eV": -0.2}, "P 3p": {"electrons_per_atom": 3.6, "centre_eV": -2.65, "lower_mark_eV": -3.3, "upper_mark_eV": -1.9}}, "states_at_the_fermi_level_per_eV_per_atom": 0.39, "mean_states_per_eV_per_atom_in_ranges_from_the_fermi_level": {"−1.5 to 0 eV": 0.66, "−0.3 to 0 eV": 0.7, "0 to 0.3 eV": 0.32, "0 to 1.5 eV": 1.17}, "shares_at_the_fermi_level_percent": {"La 5d": 49, "Ca 3d": 25, "La 4f": 5, "P 3p": 3, "the rest": 19}, "states_at_the_fermi_level_per_eV_per_atom_of_its_element": {"Ca 3d": 0.4, "La 5d": 0.38, "La 4f": 0.036, "P 3p": 0.043}}, "ground_state": {"method": "r²SCAN+rVV10", "program": "our DFT code", "energy_above_hull_meV_per_atom": 61, "magnetic_order": "antiferromagnetic"}, "notes_on_the_results": {"notes": ["Part of La 5d lies far down, among the s bands, which pull its lower mark down to −5.3 eV, so that isn't given as a value.", "Within 1.5 eV of the Fermi level the density of states, per eV and atom and averaged over about 0.1 eV, is highest (1.92) at +0.50 eV. It stays above half of that from +0.33 to +0.88 eV. Within 1.5 eV of the Fermi level it is lowest (0.26) at the lower end of that range.", "The remaining notes are on the crystal's structure and ground state.", "Only some starts reach its moments, and DFT often gives such a metal moments that the real one lacks, so this one's may not be real."]}, "run_times": {"this_property": ["Our DFT code, r²SCAN+rVV10 single point with density of states, 2 runs (8 atoms, 10×10×10 k-mesh, 18×18×18 k-mesh for the density of states, spin-polarised): 2.1 to 2.2 min each on 16 vCPUs (Intel Xeon).", "Of these, the runs added for the analysis of the shells (methods run: r²SCAN+rVV10) used 34 vCPU-minutes.", "Of these, the runs added for the analysis of the Fermi level (methods run: r²SCAN+rVV10) used 35 vCPU-minutes.", "A calculation may also rest on runs that weren't added for it."]}}